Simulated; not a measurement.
{"compound": "Fe(C8H14NO)2", "formula": "C16H28FeN2O2", "g_per_mol": 336.3, "ligands_with_charges_guessed_from_their_bond_lengths": {"C8H14NO": "CC([O-])=CC(C)=NC(C)C, bound by 1 N and 1 O"}, "crystal": "The start is a measured structure (at 296 K, Granum et al., 2011, doi:10.1039/c1dt10024f; COD 7015711). As it's used here, it's in Iba2 and is made of molecules, with 4 C16H28FeN2O2 in a primitive cell.", "method": "Plane-wave PAW DFT in VASP 6.6.1, at 520 eV, without spin–orbit coupling. rev-vdW-DF2 relaxed the crystal, with its cell and in its starting symmetry unless a mode at Γ proved clearly unstable, and the free molecule. r²SCAN-D4, r²SCAN+rVV10 and, in all but the dearest crystals, PBE0-D4 are single points on those structures. The compound is taken to stay this crystal and to evaporate whole: melting, other crystal forms, the loss of a ligand and decomposition weren't calculated, so a value doesn't show that it can be sublimed. Each molecule is in a cube that keeps it over 9 Å from its images, with a dipole correction. The crystal's k-mesh is 2×2×2 for its energies, in a primitive cell of 10.6×13.8×13.8 Å, and repeats over at least 10.5 Å for its relaxation. This crystal has no PBE0-D4, as it would probably have taken over 10 hours on the one machine of 32 CPUs that a run has. No larger or smaller molecule was tried in the vapour. Every method shares rev-vdW-DF2's harmonic vibrations. The crystal has no thermal expansion or disorder, which overstates the entropy of sublimation and the pressure. The gas is ideal, with one conformer and any mirror image. Above its melting point the real pressure is the liquid's, which is lower. The vibrations come from finite differences, of 0.007 Å in the gas and 0.007 Å in the crystal, in a cell of 196 atoms at one k-point, with Phonopy and no dipole–dipole correction. Imaginary modes count as real, and none as under 8 cm⁻¹. By our own approximation, each group that can turn has a weak further spring, so that its entropy tends to a free rotor's and doesn't grow without limit.", "known_errors": ["In a check against measurements, rev-vdW-DF2 met our marks for enthalpies and temperatures, but missed our mark for changes between like compounds. They're mostly halides, carbonyls, cyclopentadienyls and β-diketonates, with no amide or alkoxide. Some vibrations, single points and gases' shapes were redone after its first scores.", "On 69 measured crystals the enthalpy's mean error was 13% in rev-vdW-DF2, 13% in r²SCAN-D4, 19% in r²SCAN+rVV10 and 11% in PBE0-D4, with biases of +8%, +3%, +17% and +3%. Part of that is the measurements', as two of one compound differ by 13% on average, in the 39 that have several. In rev-vdW-DF2 the change between 92 like pairs was off by 14 kJ/mol (81% of its mean size), with the right sign in 40 of the 53 changes of 10 kJ/mol or more.", "On 29, the kelvins at which a measured pressure is reached were off by 8%, 12%, 8% and 12%, in that order of methods, and the pressures by a mean 1.0, 1.6, 1.0 and 1.7 powers of ten. For the 16 metal-organics, hypothetical packings included, log10 of the calculated pressure over the measured one averaged +1.2, +1.9, +0.1 and +2.4, and 9 M(acac)3's entropies of sublimation were 12 to 20% too high, which r²SCAN+rVV10's high enthalpies offset.", "Hypothetical packings were off by 24% in 25 enthalpies and 15% in 6 temperatures, in rev-vdW-DF2. The worst temperature, ZrBr4's, was off by -44%.", "A second DFT program, our DFT code, repeated 44 early crystals' static energies on the same structures. It differed by a mean 1.5% in r²SCAN+rVV10, but was always lower in rev-vdW-DF2: by 4 to 7% for compounds with carbon, and by up to 18% for halides.", "In small crystals, 680 eV (six tested) or finer grids (five) moved the static energies by 0.6% at most. Another 3 Å on the least vacuum and the mesh's least repeat (eleven) moved them by up to 0.3%, or 2% in SbI3. A larger cell for the vibrations moved six crystals' entropies by up to 1.6%, and their lowest optical modes by up to 7%, but in 39 whose first cell had forces of over 0.04 eV/Å it moved the entropy by up to 6%, and in 17 of those a low mode by 10 to 58%. ", "For a random 30 early molecules of over 35 atoms, a longer search of the gas's shapes, from another seed, gained at most 0.6 kJ/mol (0.3% of the static energy). "], "spin": {"net_unpaired_electrons": "4", "about": "The lowest that was found in r²SCAN, for the molecule in its starting shape. It's held in both phases, with the crystal's molecules parallel.", "others_in_kJ_per_mol_above_it": {"2": 94, "0": 208}}, "sublimation": [{"change": "Fe(C8H14NO)2, crystal → Fe(C8H14NO)2, gas", "static_energy_kJ_per_mol": {"rev-vdW-DF2": 138.5, "r²SCAN-D4": 129.2, "r²SCAN+rVV10": 146.3, "range": "17.1 kJ/mol, 12% of their mean size"}, "enthalpy_at_298_K_kJ_per_mol": {"rev-vdW-DF2": 133.5, "r²SCAN-D4": 124.3, "r²SCAN+rVV10": 141.3, "range": "17.0 kJ/mol, 13% of their mean size"}, "entropy_at_298_K_and_1_bar_J_per_mol_K": 251, "zero_point_change_kJ_per_mol": -5.2}], "vapour_pressure_over_the_crystal": {"°C": [25, 125, 175, 225], "log10_Pa": {"r²SCAN-D4": [-3.7, 1.8, 3.6, 5.0], "r²SCAN+rVV10": [-6.6, -0.5, 1.6, 3.2]}, "K_at_which_it_is_133_Pa_(1_Torr)": {"rev-vdW-DF2": 438, "r²SCAN-D4": 407, "r²SCAN+rVV10": 464, "range": "57 K, 13% of their mean size"}}, "parts_of_the_first_static_energy_kJ_per_mol": {"parting_the_rigid_molecules_in_rev-vdW-DF2": 141.8, "their_relaxing_in_the_gas_in_rev-vdW-DF2": -3.3, "the_D4_term_of_r²SCAN-D4": 79.5}, "in_rev-vdW-DF2": {"mean_bonds_Å": {"measured": {"Fe–O": 1.941, "Fe–N": 2.041}, "relaxed_crystal": {"Fe–O": 1.924, "Fe–N": 2.003}, "gas": {"Fe–O": 1.911, "Fe–N": 1.999}}, "crystal": {"density_g_per_cm3": 1.333, "short_contacts_between_molecules_Å": {"C···H": 2.7, "H···H": 2.25, "C···C": 3.39, "Fe···C": 4.34}, "lowest_optical_modes_at_Γ_cm-1": "32 34 35 40 43 43 43 48 51 51 54 54", "space_group": "Iba2", "hall_symbol": "I 2 -2c", "cell_Å_and_degrees": [10.599, 15.598, 20.265, 90.0, 90.0, 90.0], "fractional_sites": "Fe 0.5000 0.5000 0.1070; Fe 0.0000 0.5000 0.3540; O 0.5166 0.3927 0.1529; O 0.5561 0.8992 0.9003; N 0.3450 0.4656 0.0569; N 0.8595 0.4415 0.3059; C 0.3525 0.3188 0.0955; C 0.4546 0.3225 0.1385; C 0.2971 0.3869 0.0585; C 0.5013 0.2421 0.1715; C 0.1801 0.3638 0.0195; C 0.3675 0.5984 0.9914; C 0.1820 0.5763 0.0674; C 0.2761 0.5330 0.0206; C 0.4182 0.8005 0.8464; C 0.5179 0.8210 0.8882; C 0.8398 0.3574 0.3095; C 0.5883 0.7511 0.9237; C 0.7317 0.3158 0.2729; C 0.8386 0.5671 0.2320; C 0.6702 0.5324 0.3155; C 0.7695 0.4953 0.2684; H 0.3082 0.2562 0.0899; H 0.6009 0.2308 0.1583; H 0.4461 0.1856 0.1569; H 0.4974 0.2485 0.2256; H 0.1955 0.3709 0.9659; H 0.0991 0.4049 0.0322; H 0.1530 0.2969 0.0288; H 0.4373 0.5671 0.9591; H 0.3146 0.6455 0.9618; H 0.4193 0.6336 0.0301; H 0.1159 0.5293 0.0887; H 0.1269 0.6251 0.0407; H 0.2336 0.6071 0.1083; H 0.2232 0.5045 0.9792; H 0.3953 0.7324 0.8424; H 0.5758 0.7571 0.9776; H 0.6902 0.7561 0.9136; H 0.5560 0.6869 0.9088; H 0.7403 0.3246 0.2192; H 0.6398 0.3434 0.2870; H 0.2287 0.7466 0.7830; H 0.9096 0.5412 0.1978; H 0.8872 0.6105 0.2667; H 0.7705 0.6052 0.2032; H 0.6212 0.4811 0.3428; H 0.5992 0.5691 0.2874; H 0.7160 0.5750 0.3518; H 0.7206 0.4560 0.2311"}, "gas": {"Fe(C8H14NO)2": {"search": "The learned potential OrbMol-v2 relaxed 24 shaken starts, with any groups turned, and no other isomer tried. DFT relaxed the shape that it has in the crystal's start, and the potential's lowest. They ended within 0.3 kJ/mol.", "ligand_atoms_at_bonding_distance": "Fe has 2 N and 2 O", "dipole_D_in_r²SCAN": 2.64, "symmetry_within_0.3_Å": {"symmetry_number": 2, "is_chiral": true}, "lowest_modes_cm-1": "37 41 45 62 66 78 79 116 117 134 135 149", "structure_Å": "Fe -0.222 0.378 0.178; O -0.909 0.311 1.959; O -0.414 1.946 -0.898; N -1.270 -1.187 -0.489; N 1.774 0.327 0.084; C -2.145 -1.713 1.712; C 1.883 2.160 -1.501; C -1.643 -0.646 2.453; C 0.541 2.526 -1.568; C -2.013 -1.947 0.312; C 2.478 1.154 -0.685; C -1.937 -0.526 3.926; C 0.097 3.665 -2.449; C -2.780 -3.139 -0.229; C 3.991 1.072 -0.743; C 0.076 -1.162 -2.569; C -2.365 -0.514 -2.584; C 1.733 -1.924 1.117; C 2.622 0.076 2.377; C -1.299 -1.416 -1.947; C 2.476 -0.591 1.003; H -2.753 -2.432 2.261; H 2.569 2.746 -2.113; H -0.992 -0.517 4.494; H -2.567 -1.346 4.292; H -2.439 0.434 4.126; H -0.639 3.301 -3.184; H 0.936 4.129 -2.983; H -0.411 4.428 -1.839; H -3.343 -3.625 0.576; H -2.102 -3.888 -0.669; H -3.495 -2.845 -1.014; H 4.327 0.091 -1.117; H 4.449 1.217 0.248; H 4.388 1.842 -1.414; H 0.845 -1.799 -2.107; H 0.041 -1.386 -3.646; H 0.388 -0.112 -2.455; H -3.360 -0.712 -2.156; H -2.415 -0.683 -3.671; H -2.119 0.543 -2.400; H 1.617 -2.400 0.132; H 2.301 -2.608 1.768; H 0.732 -1.798 1.557; H 1.627 0.295 2.795; H 3.177 1.023 2.303; H 3.160 -0.587 3.074; H -1.560 -2.468 -2.152; H 3.482 -0.811 0.610"}}}, "run_times": ["r²SCAN single point on a molecule, to choose its spin, in VASP, 3 runs (49 atoms): 78 to 261 s each on 16 vCPUs (AMD EPYC).", "rev-vdW-DF2 relaxation of a crystal and its cell in VASP (196 atoms): 1,887 s on 16 vCPUs (AMD EPYC).", "rev-vdW-DF2 force constants of a crystal by finite differences in VASP, 10 runs (196 atoms): 3,153 to 8,143 s each on 16 vCPUs (AMD EPYC, Intel Xeon).", "phonons and free energies from the force constants, in Phonopy (196 atoms): 10 s on 4 vCPUs (AMD EPYC).", "single points on a crystal, up to r²SCAN+rVV10, in VASP (196 atoms): 13,041 s on 16 vCPUs (Intel Xeon).", "rev-vdW-DF2 single point on a molecule in its crystal's shape, in VASP, 2 runs (49 atoms): 1,265 to 1,696 s each on 16 vCPUs (AMD EPYC).", "a search of a molecule's shapes, with the learned potential OrbMol-v2 (49 atoms): 64 s on 8 vCPUs (Intel Xeon).", "rev-vdW-DF2 relaxation of a molecule in VASP, 2 runs (49 atoms): 1,066 to 1,233 s each on 16 vCPUs (AMD EPYC, Intel Xeon).", "rev-vdW-DF2 force constants of a molecule by finite differences in VASP, 4 runs (49 atoms): 3,961 to 5,480 s each on 16 vCPUs (AMD EPYC).", "single points on a molecule, up to r²SCAN+rVV10, in VASP (49 atoms): 2,162 s on 16 vCPUs (AMD EPYC).", "single points on a molecule, up to PBE0, in VASP (49 atoms): 2,428 s on 16 vCPUs (AMD EPYC)."]}